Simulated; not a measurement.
{"formula": "SrPd2Ag3", "space_group": "P6/mmm", "property": "optical response and colour of a metal", "method": {"name": "r²SCAN", "program": "dft", "known_error": "In our tests on 21 metals, its reflectance near 633 nm missed the measured one by 4 percentage points in the median, but by 19 to 28 in copper, TiN and AuAl₂, and in an earlier test by 38 in VN."}, "notes": ["The spectrum is that of independent particles, without local fields or spin–orbit coupling. The free electrons' damping isn't calculated, but taken as 0.1 eV. The transitions between bands are smeared by 0.1 eV, and their lifetimes, which would smooth peaks and dips, are left out.", "A reflectance is a flat surface's at normal incidence, and the colour is that of its mirror reflection in daylight. They and ε are means over polarisations. The film is free-standing and has that mean ε, and the sunlight is AM1.5G. The sphere is far smaller than the wavelength, and a value for a range is a mean over photon energy. The dip is the lowest clear local minimum from 390 to 750 nm, and its place is only rough.", "r²SCAN puts the filled d bands of Ag too high, so any transitions from them begin too low, in a true metal by some tenths of an eV.", "The lowest plasmon is taken as the first energy at which ε₁ rises through zero with an ε₂ under 2, or under 5 if that zero is sharp. The strongest peak of energy loss can lie far higher."], "values": {"unscreened_plasma_energy_of_free_electrons_eV": 5.31, "least_unscreened_plasma_energy_over_polarisations_eV": 5.16, "polarisation_of_plasmon_and_onset": "none, as they are those of the mean ε", "lowest_plasmon_eV": 6.83, "interband_onset_eV": null, "reflectance_percent": {"450 nm": 41, "550 nm": 51, "633 nm": 55, "650 nm": 57}, "permittivity_at_633_nm": {"ε1": -5.5, "ε2": 9.0}, "dip_in_reflectance": {"wavelength_nm": 420, "reflectance_percent": 38}, "interband_ε2": {"0.5 eV": 28, "0.75 eV": 33, "1 eV": 28, "1.25 eV": 17, "1.5 eV": 14, "2 eV": 8.6, "3 eV": 8.6, "5 eV": 3.2}, "plasmonic_quality_−ε1/ε2_at_633_nm": 0.61, "colour_CIELAB": {"L*": 76, "a*": 2, "b*": 10, "C*": 11}, "sunlight_absorbed_by_an_opaque_piece_percent": 39, "daylight_through_a_10_nm_film_percent": 45, "width_of_hyperbolic_range_eV": 0.0, "absorption_of_a_small_sphere_in_water_um2_per_um3": {"400 to 700 nm": 27, "700 to 1350 nm": 7.2}, "mean_interband_ε2_from_800_to_2500_nm": 25}, "structure": {"cell": {"a": 5.553, "c": 4.535}, "sites": [["Sr", "1a", 0, 0, 0], ["Pd", "2c", "1/3", "2/3", 0], ["Ag", "3g", 0.5, 0, 0.5]], "relaxed_in": "r²SCAN", "starting_structure": "a calculated one from the Materials Project"}, "ground_state": {"method": "r²SCAN", "program": "dft", "energy_above_hull_meV_per_atom": 8, "magnetic_order": "none"}, "notes_on_the_results": {"notes": ["The free electrons' plasma energy is 5.31 eV (5.2 across c and 5.6 along c). The mean ε₁ first rises through zero at 2.85 eV, but with an ε₂ of 7.8 that is too damped to count as a plasmon. The lowest zero that is sharp, or has little loss, is the plasmon at 6.83 eV. By axis, the lowest plasmons are: none under 8 eV (a zero at 2.40 eV is too damped) across c and 6.50 eV along c.", "Up to 8 eV, the mean ε₂ of the transitions between bands has local peaks of 33 at 0.8 eV and 9.5 at 3.2 eV. It is already over 1 at 0.3 eV, the lowest energy that is looked at, so no onset is given. A clear window, in which it stays under 1 just above the plasmon, is looked for only where the plasmon lies under 5 eV.", "At 633 nm, by axis, ε is −2.2 + 8.8i across c and −12 + 9.6i along c. Depending on the polarisation, it reflects 46% across c and 73% along c, a contrast of 26 points by the unrounded values.", "Between 0.5 and 5 eV, a small sphere of it in water absorbs with its most prominent peak at 4.88 eV, where its cross-section for each volume is 115 μm² per μm³ and ε is −1.7 + 1.9i. The sphere's plasmon needs ε₁ near −3.5 and a small ε₂.", "From 2.41 eV to 3.41 eV, ε₁ is negative for one polarisation and positive for another, and that is the widest of several such stretches. But to count as hyperbolic it has to be larger in size than ε₂ in both, and no such range is 0.05 eV wide. Within that stretch it comes nearest at 3.00 eV, where ε is 2.5 + 8.8i across c and −2.8 + 8.7i along c.", "The remaining notes are on the crystal's structure and ground state.", "The crystal lies 8 meV per atom above another structure of this formula, one from our own calculations in space group Amm2."]}, "run_times": {"this_property": ["r²SCAN single point with independent-particle optics (6 atoms, 640 k-points, 51 empty bands): 6.8 min on 4 vCPUs (AMD EPYC)."]}}